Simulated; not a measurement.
{"film": "amorphous In–Ga–Zn oxide (In:Ga:Zn = 5:1:6)", "defect": "two H in an oxygen vacancy", "method": "Plane-wave PAW DFT in VASP 6.6.1, with the potentials In_d, Ga_d_GW, Zn, O and H, at 450 eV, in a periodic amorphous cell of about 72 metal atoms, made self-consistent at the one k-point (¼, ¼, ¼). Each run begins with a rough one in PBEsol, which in a charged cell gives a BRMIX warning, as it starts from neutral atoms. Every run is a single point at a structure that r²SCAN relaxed in our DFT code, in a cell that a learned potential had quenched. A defect's structure is a minimum from a search about one site. It needn't be the lowest there, nor its charge the stable one. The cell has one defect for about 100 O, and a uniform background cancels any charge. Its O are matched to the perfect film's by the least movement, which also names any vacant site, and a distance from the defect is from the nearest of that site and its H. r²SCAN and LAK are meta-GGAs, and HSE06 is a screened hybrid. A shift is a core electron's binding energy, as XPS sees it, less its element's mean in the perfect cell. An initial-state shift has no hole, and is that of the depth of r²SCAN's 1s level, for the metals too. A shift with the hole comes from the cost in total energy of taking an electron from one atom's O 1s, In 3d, Ga 2p or Zn 2p shell and out of the cell, while the valence electrons relax, without spin, and the atoms and the other core electrons are held. That cost less the 1s level's depth is set against its mean over eight O, or two atoms of that metal, drawn at random from the perfect cell, and the difference is added to the initial-state shift. A defect's cell is aligned with the perfect one on the levels of the half of the atoms that lie furthest from the defect. The atoms described are any hydroxyl's O, the nearest metal to any H on metal and, where electrons are trapped, the nearby metal or pair of metals whose spheres gain most s electrons in r²SCAN. Beside an H, those must also match the metals that hold the electrons in our DFT code. If that leaves no O or no metal, the most changed one is added, which is that within 4 Å whose 1s level the defect moves most, up or down. In, Ga and Zn count as bonded to O within 2.65, 2.35 and 2.5 Å, and to H within 2.45, 2.2 and 2.25, and H to O within 1.3.", "film's_making": "The film is modelled by 7 cubic, periodic and stoichiometric cells of 162 atoms, with no surface and no hydrogen of their own. A learned potential cooled each from a melt, at 10 K/ps from 1,900 to 700 K, at no pressure. 1 more of this film's cells was dropped for beginning to crystallise. r²SCAN relaxed the cells to zero pressure, though a cube keeps a shear stress of about 1 GPa, and aged them: it put a vacancy (neutral, and +2) or a proton at each O, or a hydride beside each metal atom, relaxed, undid that and relaxed again, and kept any form that was over 0.04 eV lower with no O–O or metal–metal bond. A wider search can still find lower ones. A sputtered or ALD film isn't made so, and its structure may differ.", "known_errors": "An initial-state shift can have the wrong sign beside a defect: in our first 450 or so defects, r²SCAN's hole added 0.4 to 1.0 eV at a hydroxyl, and took 0.3 to 1.0 eV from a metal with trapped electrons, 0.2 ± 0.1 from a hydride's metal and 0.1 ± 0.2 from an O beside a vacancy. Beside a charged defect that was alone, with no free carriers, the shifts would be roughly 0.2 eV higher for each positive charge and lower for each negative one, which can be 100% of them, and that isn't added. The few drawn atoms leave the zero of the shifts with a hole unsure by about 0.04 eV, or 8% of a shift of 0.5 eV. In five defects' cells, a cutoff of 600 eV or four k-points moved r²SCAN's shifts by at most 0.01 eV, or 2% of their mean size. Between gases, such shifts were within about 5% of those of PySCF with all electrons, though each metal had only two or three gases. No larger cell was tried, and no second code has repeated a film.", "lab_check": "Against hydroxyls' measured O 1s shifts in eight crystalline hydroxides and oxyhydroxides, r²SCAN's were 14% (0.16 eV) off on average, mostly too small, which passes our bar of 25%. LAK's and HSE06's were 12% off. In amorphous InGaZnO₄, ZnGa₂O₄ and ZnAl₂O₄, seven separations of O 1s from a metal's line, less the same in that metal's own oxide, were 92% (0.23 eV) off in r²SCAN, which misses that bar, though the sources themselves scatter by 0.1 to 0.3 eV. The shifts of metal–metal bonds in GaSe and InSe had the right sign and were 33% too small, but are too few for a test. No shift at a vacancy or a hydride was checked.", "series": "XPS shifts: pairs of H in oxygen vacancies in amorphous In–Ga–Zn oxide (In:Ga:Zn = 5:1:6)", "cell": {"name": "cell 7, site 121", "atoms_with_no_defect": "In30 Ga6 Zn36 O90", "side_Å": 12.73, "film's_density_g/cm³": 6.14}, "charge": "0", "hydrogen_is": "one H on metal and a hydroxyl", "metals_about_the_vacant_site_in_the_perfect_film": "In2Ga", "atoms_within_4_Å_of_the_defect_or_described_below,_by_their_numbers_in_this_cell,_xyz_in_Å": "the vacant site: -0.43 0.05 0.09; H 161: 0.00 0.00 0.00; H 162: -2.60 1.26 0.66; O 75: -3.19 1.96 1.02; Ga 32: 0.87 0.28 -1.25; In 1: -2.54 -0.83 -0.39; In 9: 0.11 1.09 2.28; Zn 56: -3.75 3.09 -0.57; O 83: 1.62 -0.29 2.00; In 5: -5.04 0.93 1.86; O 135: 2.68 0.08 -0.67; O 120: -0.43 2.82 1.41; Zn 63: 2.34 -1.46 0.64; O 119: 0.58 1.95 -2.00; In 29: -2.18 3.74 2.03; O 113: -1.32 -2.21 -1.56; O 82: 0.83 -0.67 -2.85; O 117: -3.86 0.13 3.33; O 156: -2.64 -1.88 1.49; O 136: 1.80 -2.72 -0.85; O 134: -5.76 -0.06 0.20; O 121: -3.44 4.63 0.55; Zn 64: -2.22 -1.10 3.18; Zn 43: 3.16 1.60 0.38; O 79: -0.55 -0.35 3.67; O 84: -5.36 2.49 -1.36; O 153: -5.56 2.96 1.98; O 142: -3.05 3.32 -2.37; In 17: -0.10 -3.77 -0.97; O 94: -3.04 3.47 3.87; O 95: -3.17 0.38 -3.15; Zn 68: -0.93 -1.81 -3.42", "about_this_form": ["In r²SCAN this form's highest filled level lies over the conduction edge or within 0.3 eV of it, so in a larger cell the band may take its electrons."], "atoms": [{"line": "O 1s of atom 75", "is": "a hydroxyl's O", "neighbours_(and_how_many_O_each_metal_has)": "Zn at 2.03 Å (4 O), In at 2.28 Å (5 O), In at 2.28 Å (5 O); H at 0.986 Å", "from_the_defect_Å": 0.99, "in_the_perfect_film": "Zn at 1.94 Å (4 O), In at 2.11 Å (5 O), In at 2.15 Å (5 O)", "moved_from_there_Å": 1.04, "initial-state_shift_in_r²SCAN_eV": 0.9, "of_which_the_change_from_the_perfect_film_eV": 1.16, "shift_with_the_hole_eV": {"r²SCAN": 1.2, "LAK": 1.26, "HSE06": 1.17}}, {"line": "Ga 2p of atom 32", "is": "the nearest metal to an H on metal", "neighbours": "O at 1.85, 1.86 and 1.91 Å; H at 1.55 Å; nearest metal Zn at 2.96 Å", "from_the_defect_Å": 1.55, "in_the_perfect_film": "O at 1.82, 1.86, 1.87 and 1.91 Å; nearest metal In at 3.00 Å", "moved_from_there_Å": 0.11, "initial-state_shift_in_r²SCAN_eV": 0.42, "of_which_the_change_from_the_perfect_film_eV": 0.2, "shift_with_the_hole_eV": {"r²SCAN": 0.17, "LAK": 0.17, "HSE06": 0.12}}, {"line": "In 3d of atom 1", "is": "a metal with a share of the trapped electrons", "neighbours": "O at 2.16, 2.18 and 2.21 Å; nearest metal Zn at 3.06 Å", "from_the_defect_Å": 2.33, "in_the_perfect_film": "O at 2.10, 2.11, 2.16, 2.16 and 2.23 Å; nearest metal Zn at 3.22 Å", "moved_from_there_Å": 0.19, "s_electrons_gained_in_r²SCAN": 0.29, "initial-state_shift_in_r²SCAN_eV": -0.18, "of_which_the_change_from_the_perfect_film_eV": -0.17, "shift_with_the_hole_eV": {"r²SCAN": -1.01, "LAK": -1.03, "HSE06": -1.14}}], "other_atoms_within_4_Å": {"columns": "the atom (and its neighbours), its distance from the defect in Å, its initial-state shift in r²SCAN, and the change in that from the perfect film, in eV", "rows": ["In 9 (4 O, was 5 O) 2.48 0.84 0.51", "Zn 56 (4 O) 2.49 -0.04 0.21", "O 83 (InZn2, was InZn3) 2.59 0.15 0.24", "In 5 (5 O) 2.74 0.29 0.32", "O 135 (GaZn3) 2.76 0.75 0.00", "O 120 (In2Zn) 2.78 0.66 0.24", "Zn 63 (4 O) 2.83 0.27 0.05", "O 119 (In3Ga) 2.86 0.14 0.07", "In 29 (5 O, was 4 O) 2.86 0.41 -0.14", "O 113 (In3Zn) 2.93 -0.01 -0.03", "O 82 (In2GaZn) 3.04 0.26 0.06", "O 117 (InZn3) 3.16 0.35 0.13", "O 156 (InGaZn) 3.25 -0.26 -0.07", "O 136 (In2Zn2) 3.37 0.30 0.03", "O 134 (In2Ga) 3.46 0.29 0.33", "O 121 (In2Zn2) 3.47 0.26 -0.15", "Zn 64 (4 O) 3.48 -0.10 0.11", "Zn 43 (4 O) 3.57 0.14 0.05", "O 79 (InZn3) 3.60 0.34 0.14", "O 84 (GaZn2) 3.64 -0.46 0.18", "O 153 (In2Zn2) 3.66 0.11 -0.06", "O 142 (In2Zn2) 3.69 -0.02 0.10", "In 17 (5 O) 3.90 0.26 -0.04", "O 94 (In2Zn) 3.92 0.09 -0.16", "O 95 (InZn2) 3.95 -0.25 -0.11", "Zn 68 (5 O) 3.98 0.12 0.07"]}, "initial-state_shifts_in_r²SCAN_of_the_cell's_88_O_other_than_a_hydroxyl's": {"mean_change_from_the_perfect_film_of_the_17_within_4_Å_eV": 0.06, "greatest_eV": {"here": 0.75, "at_the_same_sites_in_the_perfect_film": 0.75}, "number_over_+0.8_eV": {"here": 0, "at_the_same_sites_in_the_perfect_film": 0}}, "mean_seconds_for_one_hole_on_16_vCPUs,_with_the_last_two_starting_from_r²SCAN's_orbitals": {"the start in PBEsol": 220, "r²SCAN": 406, "LAK": 539, "HSE06": 2707}, "run_times": ["r²SCAN ground state, with core levels and field gradients, in VASP, 2 runs (162 to 163 atoms): 479 to 623 s each on 16 vCPUs (Intel Xeon).", "single points with a core hole in r²SCAN, then LAK, then HSE06, in VASP, 3 runs (163 atoms): 3,107 to 4,343 s each on 16 vCPUs (AMD EPYC).", "LAK ground state, with core levels and field gradients, in VASP (163 atoms): 541 s on 16 vCPUs (AMD EPYC).", "HSE06 ground state, with core levels and field gradients, in VASP (163 atoms): 3,087 s on 16 vCPUs (Intel Xeon)."]}